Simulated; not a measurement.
{"material": "amorphous SiO₂/largely crystalline HfO₂ with an oxide layer of 75% P and 25% Y", "family": "dipole layers between amorphous silica and largely crystalline hafnia", "design": {"dopant": "P", "codopant": "Y", "share": 25}, "added_cations_1e14_per_cm2": {"P": 5.44, "Y": 1.81}, "method": "Learned potentials made this structure. NEP89 quenched the two films, and PET-MAD relaxed them, and then, with every mass set to 25 u, melted the middle of the stack at 5000 K, held it at 3200 K for 4.5 ps, cooled it to 1400 K in 9 ps and then to 100 K, and relaxed it. r²SCAN in our DFT code at 500 eV (PAW, Γ point, dipole correction) then relaxed it for up to 12 steps, towards 0.12 eV/Å. Atoms tagged 0 stayed where the potentials put them, and those tagged 2 moved as one body. The undoped stacks' and crystalline oxides' values were calculated beforehand in our DFT code, with the same PAW files. A threshold shift is the vacuum step of a blank, which is the same stack with a layer of HfO₂, less this stack's. Each film's order is measured by the strongest Bragg peak of its outermost 12 cations, which is 1 in a perfect crystal. With only that many atoms, even a glass has a sizeable peak by chance. They are mostly atoms that are held during the melt, so either film can be less ordered nearer the layer. A cell counts only if a chain of bonds to oxygen joins the silica to the hafnia. By our own rule, a bond is within 1.25 times the sum of two covalent radii, or 3.1 Å for Ag, Cd, Hg, Tl, Pb, Bi and Po. This test wasn't applied to the blank's cells, or to those of the check against measurements. In trials with P alone, no chain of bonds joined the silica to the hafnia in 3 of 16 cells. The shift of such a cell is that of two separate faces with the oxide between them, and not of a bonded gate stack.", "check_against_measurements": {"summary": "This method missed its check against measured shifts twice. At first, against the stack with no layer, only three of La, Al, Y, Mg and Sc had the right sign, where four were asked. The blank was brought in after that, and Ti, Ta, Sr and three lanthanides were tried, the last with Y standing in for them in the melt. Differences between layers were then 0.32 V off (root mean square), where 0.25 was allowed and predicting no change gives 0.44. Against the blank, ten of the 11 shifts were too negative, and two of the three measured as positive weren't reproduced. The most negative shift was about twice the largest reported for it, and for the four new elements with negative measured shifts, differences were no better than predicting none. So the check supports a large change's direction, and not its size. Most measured doses are unknown, and two values are inferred from abstracts. The other elements, and the gap, thickness and energy, are unchecked.", "properties": {"threshold shift": {"bar": "missed, with differences between layers 0.32 V off, where 0.25 was allowed and predicting no change gives 0.44, and two of three measured positive shifts not reproduced", "least_change_taken_as_resolved": "0.75 V"}}}, "limits": "There is no silicon channel, gate metal or fixed charge, and the layer was put at the interface by hand. The potentials have no explicit long-range electrostatics. PET-MAD's energies favour large dipoles more than r²SCAN's do, so it probably exaggerates differences between layers. The slab's free faces can set its gap. The melt's height is fixed by an assumed volume for each oxide, which the added thickness mostly repeats.", "zero_of_the_shifts": "The blank only adds HfO₂ to HfO₂, which should shift nothing, yet its vacuum step lies 0.26 ± 0.05 V from that of the stack with no layer, for an unknown cause. So the zero of these shifts is unsure by about that much, and those from the blank were mostly more negative than the measured ones.", "cells": 114, "threshold_shift_V": {"mean": -0.42, "standard_error": 0.111}, "added_thickness_angstrom": {"mean": 3.563, "standard_error": 0.026}, "slab_gap_r2SCAN_plus_HSE06_opening_eV": {"mean": 4.836, "standard_error": 0.057}, "energy_per_cation_from_crystalline_oxide_eV": {"mean": -0.749, "standard_error": 0.032}, "single_cells_shifts_V": [1.24, -0.41, -0.46, -0.49, -0.67, -0.57, 1.87, 1.23, 2.05, -1.86, -1.07, 0.09, -0.86, 2.3, -2.02, -3.26, 0.33, -1.4, 0.88, 0.78, -3.16, 0.0, -1.35, -2.85, 0.03, -2.71, 1.37, -0.5, -0.63, -0.21, -1.64, -1.13, 0.51, 0.78, -0.45, 0.36, -0.16, 1.2, 1.88, 0.42, -0.31, -1.1, 0.75, 0.0, -0.45, 0.81, -0.07, 0.12, -1.71, -0.5, -0.98, -2.9, 0.45, -1.57, -1.05, -0.39, -2.38, -2.17, -0.63, -0.84, 0.39, 0.45, 0.92, 0.39, -1.11, -0.85, -0.54, -1.79, 0.08, 0.41, -0.49, 0.39, 0.44, -2.16, -2.63, 0.26, 1.19, -0.91, -0.8, 0.11, -0.85, -2.49, -1.1, -0.55, -0.36, -0.73, -1.27, -1.39, -0.35, 0.02, -2.42, 2.02, -0.65, -0.37, -1.75, 0.08, -1.58, 0.24, 0.56, 0.33, -1.17, -0.4, 1.13, -1.1, 1.49, -1.72, 0.77, -0.77, 1.06, -0.62, -1.62, -0.51, -0.8, 0.64], "report": "Means over 114 cells, each ± its standard error. Learned potentials melted, quenched and relaxed them, and r²SCAN relaxed their middles further.\nLeft out: 10 because no chain of bonds joined the silica to the hafnia; 4 because the gap was under 0.2 eV.\nThreshold shift from the blank: −0.42 ± 0.11 V. Single cells scatter by 1.19 V, with quartiles of −1.10, −0.45 and +0.39 V.\nThat is a dipole of −0.15 ± 0.04 D for each added cation, counted positive where the hafnia's side is positive.\nFrom the stack with no layer, the shift would be −0.14 ± 0.11 V. The check against measurements didn't settle which zero is better.\nFormal ionic charges on the same atoms, with no electronic screening, would give −0.77 ± 0.36 V from the blank.\nIn 3 of the cells, HSE06 at fixed atoms moves the shift by −0.02 ± 0.01 V. That isn't included.\nNo measured shift was compared for P.\nMeasured with Y alone, in other stacks: −0.14 V for 0.1 nm of its oxide, and −0.22 V for 0.7 nm (Zheng et al., IEEE Transactions on Electron Devices, 2022).\nP: effective coordination number 3.9, with P–O bonds of 1.54 Å. Of its oxygens, 16% also bind Si and 57% Hf. Its depths have a standard deviation of 1.8 Å.\nY: effective coordination number 5.0, with Y–O bonds of 2.24 Å. Of its oxygens, 22% also bind Si and 38% Hf. Its depths have a standard deviation of 1.7 Å.\nAgainst the stack with no layer, Si–O–Si bridges change by +1.2 ± 0.2 a cell, and oxygens on just one Si by −2.3 ± 0.4. Against the blank, whose HfO₂ itself opens about two bridges, they change by +3.2 ± 0.2 and −6.3 ± 0.3.\nIn 26 of the 114 cells in the mean, cutting 3 bonds or fewer would part the two films. The other 88 have a mean shift of −0.44 ± 0.13 V.\nThe outermost cations' strongest Bragg peak has a median of 1.00 in the hafnia and 0.58 in the silica.\nThickness added to the stack with no layer: +3.56 ± 0.03 Å. The melt was held 3.50 Å taller, by an assumed 48.3 Å³ for each added cation with its oxygen, so this thickness mostly repeats an input.\nGap of the whole slab: 4.84 ± 0.06 eV, against 5.10 in the blank. It is r²SCAN's mean of 3.74 eV, plus the 1.09 eV that HSE06 adds in 3 of the cells.\nIn r²SCAN the highest filled state lies 95% on O, with 34% in the two unmelted outer layers. In r²SCAN the lowest empty state lies 48% on Hf, 46% on O, 6% on Si, with 66% in the two unmelted outer layers. A state's shares are as our DFT code divides it among the atoms, and another division would give other shares.\nEnergy to take in a cation from P₂O₅ (space group 62, relaxed in r²SCAN in VASP) and Y₂O₃ (space group 206, relaxed in r²SCAN in VASP): −0.75 ± 0.03 eV. It includes what the fast quench leaves in the glass.\nIn trials with P alone, no chain of bonds joined the silica to the hafnia in 3 of 16 cells. The shift of such a cell is that of two separate faces with the oxide between them, and not of a bonded gate stack.\nr²SCAN's root mean square force on the melted atoms was 0.28 eV/Å before it relaxed them. The largest force left in a cell has a median of 0.10 eV/Å, and is at most 4.58.", "run_times": ["melt and quench of 2 cells with the learned potential PET-MAD, 64 runs (170 atoms): 2,610 to 5,539 s each on 4 vCPUs (AMD EPYC, Intel Xeon).", "r²SCAN relaxation in our DFT code, 128 runs (170 atoms): 126 to 662 s each on 16 vCPUs (AMD EPYC, Intel Xeon).", "HSE06 single point in our DFT code, 3 runs (170 atoms): 481 to 887 s each on 16 vCPUs (AMD EPYC, Intel Xeon)."]}